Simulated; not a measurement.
{"material": "amorphous SrTiO₃ on monolayer WS₂", "family": "amorphous insulators on monolayer channels", "design": {"channel": "WS2", "host": "Ti", "guest": "Sr", "share": 0.5, "nitrogen": 0}, "what": "one periodic stack of amorphous SrTiO₃ and monolayer WS₂, with two interfaces", "formula": "Sr23Ti23W12H8O73S24", "method": "A stack is periodic, with one perfect trigonal prismatic sheet of 12 formula units between the two faces of a film of the insulator. The film was melted and quenched alone by the learned potential PET-MAD, with every mass set to 25 u, and four hydrogens on each face, which extra anions balance (two H₂O in an oxide). Restraints kept it within 21 Å, the anions apart, and each hydrogen on an anion near its face. That potential, with D3's dispersion, laid the sheet on the film and set the stack's height. Then r²SCAN+rVV10 relaxed its atoms for up to about eight steps at Γ, and r²SCAN at one other k-point lined up the sheet and the film's middle by the potentials at their atoms. The insulator's edges are medians over 6 cells of the glass alone, which PET-MAD quenched and r²SCAN relaxed. They are from PBE0 with 1/ε∞ of exact exchange, in one snapshot of PET-MAD's zero-point and 300 K vibrations. The sheet is cut from the 2H crystal, as r²SCAN+rVV10 relaxes that. Its edges are the free sheet's in HSE06, each moved as spin–orbit coupling moves r²SCAN's. The code is our DFT code, but for the crystal, the spin–orbit shifts and the glass's ε∞, which are VASP's.", "check_against_measurements": {"summary": "This method failed its check, against 20 barriers for holes by photoemission on MoS₂ and WS₂ of one or more layers. A change of insulator was 1.31 eV off (root mean square), where 0.5 was allowed and predicting no change gives 1.28. The values were 1.0 eV off, and the worst, one each of TiO₂ and ZnO, 2.5 eV. Three changes of channel on silica were 0.95 eV off, against 0.57. Six conduction edges by internal photoemission were from 0.4 eV too low to 1.4 eV too high. These figures are from before hydrogen was tethered to the anions in the melt. The channel's gap, which the barrier for electrons subtracts, is unchecked, as are the density, the permittivity and the bonds.", "properties": {}}, "caveats": ["The barriers rest on the dipoles of the film's faces, which the potential and the assumed amount of hydrogen set, and the standard errors leave that out. The potential feels no long-range field, and nothing keeps a film unpolarised. So a stack's barriers are for the film's middle, between faces whose own can differ by 2 eV. An insulator that is grown on a sheet may meet it quite differently, and its screening of the sheet's gap isn't included.", "A stack has a gap if r²SCAN gives it over 0.3 eV at its one k-point. The others are averaged in, and the mean is unsound if they are the majority.", "By our own rule, a cell is partly crystallised if its cations' strongest Bragg peak is over half a perfect crystal's. Glassy ones have 0.15 to 0.4 of it, and some lie between.", "The hybrid's gaps of these glasses can miss those of real films by about 2 eV either way. Silica's is 9.9 eV against a measured 8.9 (Afanas'ev and Stesmans, 2000).", "The quick quench leaves defects in some films, such as molecules of water, or silicon with under four anions."], "this_stack": {"electron_barrier_ev": 2.614, "hole_barrier_ev": 1.042, "r2scan_gap_at_one_k_point_ev": 1.991}, "mean_of_all_stacks": {"electron_barrier_ev": 2.744, "hole_barrier_ev": 0.913, "percent_with_a_gap": 100.0}, "partly_crystallised": false, "strongest_bragg_peak_of_the_cations": 0.224, "closest_pair_across_without_hydrogen": {"atoms": "S–O", "angstrom": 2.78}, "hydrogens_on_no_anion": 0, "oxygens_with_two_or_more_hydrogens": 0, "quench_ps": 15.3, "structure_from_learned_potential": {"lattice_angstrom": [[10.97, 0.0, 0.0], [-5.485, 9.5, 0.0], [0.0, 0.0, 24.871]], "sites_fractional": [["W", 0.1679, 0.6476, 0.058], ["S", 0.8391, 0.3158, 0.9975], ["S", 0.8352, 0.314, 0.1222], ["W", 0.3376, 0.9837, 0.0569], ["S", 0.0013, 0.6465, 0.9957], ["S", 0.003, 0.6486, 0.1212], ["W", 0.1701, 0.1491, 0.0577], ["S", 0.8355, 0.8141, 0.9954], ["S", 0.8376, 0.8154, 0.1212], ["W", 0.3376, 0.4827, 0.0586], ["S", 0.0027, 0.149, 0.9957], ["S", 0.0038, 0.1472, 0.1211], ["W", 0.5047, 0.8146, 0.0573], ["S", 0.1674, 0.4795, 0.9973], ["S", 0.1707, 0.4837, 0.1219], ["W", 0.5037, 0.3152, 0.058], ["S", 0.1693, 0.9816, 0.9949], ["S", 0.171, 0.9827, 0.1197], ["W", 0.6697, 0.6478, 0.0588], ["S", 0.3371, 0.3167, 0.995], ["S", 0.3369, 0.3153, 0.1207], ["W", 0.837, 0.9815, 0.0582], ["S", 0.5042, 0.6476, 0.9955], ["S", 0.5034, 0.6498, 0.1212], ["W", 0.6699, 0.1487, 0.0585], ["S", 0.3365, 0.8144, 0.9946], ["S", 0.3364, 0.8153, 0.1181], ["W", 0.8364, 0.4812, 0.0595], ["S", 0.5052, 0.1499, 0.9949], ["S", 0.5026, 0.1483, 0.1207], ["W", 0.003, 0.8144, 0.058], ["S", 0.6715, 0.4817, 0.9959], ["S", 0.6693, 0.4812, 0.1218], ["W", 0.0027, 0.3142, 0.0599], ["S", 0.6713, 0.983, 0.9951], ["S", 0.6699, 0.9814, 0.1209], ["O", 0.7067, 0.0116, 0.5921], ["Ti", 0.9518, 0.1725, 0.7881], ["O", 0.7928, 0.1379, 0.3519], ["Ti", 0.2578, 0.5261, 0.3562], ["O", 0.9871, 0.2131, 0.4473], ["Sr", 0.328, 0.3885, 0.8568], ["O", 0.8746, 0.4215, 0.6218], ["O", 0.0453, 0.4342, 0.3634], ["O", 0.2719, 0.5951, 0.4282], ["O", 0.7012, 0.6091, 0.7494], ["Sr", 0.9992, 0.8723, 0.2912], ["O", 0.1947, 0.4531, 0.2779], ["O", 0.7697, 0.3025, 0.4334], ["Ti", 0.1123, 0.0293, 0.8136], ["O", 0.1041, 0.803, 0.3905], ["Ti", 0.39, 0.1568, 0.4825], ["Ti", 0.0258, 0.5737, 0.6501], ["Ti", 0.7902, 0.3158, 0.8263], ["Ti", 0.8138, 0.9179, 0.5974], ["O", 0.3057, 0.5243, 0.5328], ["O", 0.5035, 0.0182, 0.3284], ["O", 0.6892, 0.8353, 0.6646], ["O", 0.9166, 0.9935, 0.7756], ["Sr", 0.8891, 0.2086, 0.6464], ["O", 0.0321, 0.2719, 0.7268], ["O", 0.5831, 0.3306, 0.6075], ["Sr", 0.7519, 0.3654, 0.5321], ["Ti", 0.6409, 0.4787, 0.8014], ["Sr", 0.6861, 0.9882, 0.2713], ["Ti", 0.1255, 0.4804, 0.7524], ["Ti", 0.3355, 0.9191, 0.2813], ["Sr", 0.7918, 0.9575, 0.4158], ["O", 0.5973, 0.0052, 0.4301], ["O", 0.0925, 0.7074, 0.8693], ["Ti", 0.7295, 0.4487, 0.2818], ["O", 0.7396, 0.8157, 0.3158], ["Sr", 0.0422, 0.2155, 0.3265], ["O", 0.1955, 0.0158, 0.4827], ["O", 0.4482, 0.3548, 0.7749], ["O", 0.0935, 0.1894, 0.8327], ["O", 0.9844, 0.3837, 0.8109], ["O", 0.9532, 0.5324, 0.7242], ["O", 0.9696, 0.0266, 0.6348], ["O", 0.0022, 0.9138, 0.8762], ["O", 0.2581, 0.7496, 0.3134], ["Sr", 0.1175, 0.1878, 0.5266], ["Ti", 0.5544, 0.8906, 0.6456], ["Sr", 0.5309, 0.5071, 0.5751], ["Sr", 0.4509, 0.5218, 0.4475], ["O", 0.7715, 0.7292, 0.5839], ["Ti", 0.954, 0.3471, 0.4271], ["O", 0.4522, 0.155, 0.4166], ["O", 0.1422, 0.6074, 0.5801], ["O", 0.6263, 0.5607, 0.3821], ["O", 0.2915, 0.1167, 0.8389], ["Sr", 0.3477, 0.793, 0.8526], ["O", 0.4703, 0.9445, 0.2256], ["O", 0.2808, 0.7858, 0.4981], ["O", 0.7665, 0.1345, 0.8075], ["Sr", 0.2151, 0.2289, 0.6747], ["O", 0.3295, 0.5913, 0.8922], ["O", 0.2796, 0.38, 0.3704], ["Ti", 0.072, 0.9216, 0.4236], ["Sr", 0.2652, 0.8744, 0.7093], ["Ti", 0.2002, 0.5986, 0.5031], ["O", 0.0242, 0.8117, 0.7823], ["O", 0.6322, 0.289, 0.787], ["O", 0.4361, 0.1688, 0.6942], ["Sr", 0.8441, 0.5661, 0.4051], ["Sr", 0.176, 0.8612, 0.5664], ["Ti", 0.6032, 0.6342, 0.3226], ["O", 0.7126, 0.551, 0.4997], ["O", 0.44, 0.0114, 0.7856], ["O", 0.0112, 0.4868, 0.4806], ["O", 0.3836, 0.3117, 0.499], ["Ti", 0.5895, 0.9914, 0.7622], ["Sr", 0.3472, 0.8463, 0.4016], ["O", 0.4969, 0.1297, 0.5325], ["O", 0.6779, 0.0961, 0.7014], ["Ti", 0.2546, 0.5161, 0.6103], ["O", 0.446, 0.6509, 0.3377], ["O", 0.3761, 0.4762, 0.6475], ["O", 0.6225, 0.7512, 0.487], ["O", 0.8098, 0.4015, 0.2323], ["O", 0.7258, 0.2803, 0.8945], ["O", 0.4657, 0.8423, 0.7128], ["Sr", 0.5309, 0.9139, 0.5218], ["O", 0.2721, 0.1169, 0.5971], ["O", 0.1673, 0.8158, 0.2271], ["O", 0.2757, 0.4837, 0.7739], ["O", 0.8784, 0.6107, 0.3068], ["O", 0.0517, 0.7504, 0.6495], ["O", 0.8276, 0.5131, 0.8261], ["Ti", 0.4034, 0.1677, 0.7704], ["Sr", 0.8952, 0.8218, 0.702], ["O", 0.5804, 0.8485, 0.8046], ["O", 0.5782, 0.4906, 0.2736], ["Ti", 0.7726, 0.7403, 0.5072], ["O", 0.2663, 0.0339, 0.2955], ["Ti", 0.0097, 0.6484, 0.7987], ["Sr", 0.0561, 0.5709, 0.2574], ["O", 0.1215, 0.3333, 0.6035], ["O", 0.8829, 0.9531, 0.5265], ["Sr", 0.7494, 0.8044, 0.8466], ["O", 0.5938, 0.5477, 0.856], ["O", 0.1834, 0.6694, 0.7784], ["O", 0.9398, 0.0552, 0.2501], ["O", 0.6634, 0.3174, 0.3361], ["O", 0.2044, 0.0635, 0.7455], ["O", 0.177, 0.5508, 0.6782], ["O", 0.8943, 0.7957, 0.4475], ["O", 0.4469, 0.7369, 0.6074], ["Ti", 0.4416, 0.1452, 0.6134], ["Sr", 0.4175, 0.2605, 0.3363], ["Ti", 0.6421, 0.146, 0.3799], ["O", 0.4211, 0.9665, 0.621], ["Sr", 0.6961, 0.3585, 0.6925], ["O", 0.0343, 0.0179, 0.3746], ["Sr", 0.4921, 0.6346, 0.7249], ["H", 0.4256, 0.8918, 0.1935], ["H", 0.2764, 0.4764, 0.2564], ["H", 0.9739, 0.0906, 0.2145], ["H", 0.1745, 0.8729, 0.1966], ["H", 0.0549, 0.7625, 0.8853], ["H", 0.0355, 0.9669, 0.9092], ["H", 0.7191, 0.3545, 0.9128], ["H", 0.2503, 0.5605, 0.9159]]}, "structure_after_r2scan": {"lattice_angstrom": [[10.97, 0.0, 0.0], [-5.485, 9.5, 0.0], [0.0, 0.0, 24.871]], "sites_fractional": [["W", 0.1556, 0.5956, 0.0565], ["S", 0.8254, 0.2623, 0.9956], ["S", 0.8226, 0.2623, 0.1217], ["W", 0.3246, 0.9309, 0.0567], ["S", 0.9879, 0.5939, 0.9936], ["S", 0.9901, 0.5963, 0.1203], ["W", 0.1572, 0.0974, 0.0562], ["S", 0.8225, 0.7621, 0.9936], ["S", 0.8241, 0.7625, 0.1202], ["W", 0.324, 0.4308, 0.057], ["S", 0.9892, 0.0973, 0.994], ["S", 0.9909, 0.095, 0.12], ["W", 0.4901, 0.7624, 0.0565], ["S", 0.1544, 0.4269, 0.9947], ["S", 0.1576, 0.4311, 0.1207], ["W", 0.4902, 0.2633, 0.0566], ["S", 0.1575, 0.9297, 0.9934], ["S", 0.1569, 0.9313, 0.1185], ["W", 0.6562, 0.5963, 0.0573], ["S", 0.324, 0.2647, 0.9932], ["S", 0.3235, 0.2633, 0.1197], ["W", 0.8236, 0.929, 0.0569], ["S", 0.4903, 0.5963, 0.9934], ["S", 0.49, 0.5968, 0.1205], ["W", 0.6571, 0.0966, 0.0576], ["S", 0.3233, 0.7637, 0.9936], ["S", 0.3225, 0.762, 0.1188], ["W", 0.8233, 0.4287, 0.058], ["S", 0.4917, 0.0969, 0.9935], ["S", 0.49, 0.0976, 0.1201], ["W", 0.9899, 0.7621, 0.0565], ["S", 0.6576, 0.4308, 0.9946], ["S", 0.6558, 0.429, 0.1206], ["W", 0.9896, 0.2625, 0.0585], ["S", 0.6572, 0.9302, 0.9937], ["S", 0.6571, 0.9288, 0.1201], ["O", 0.7123, 0.0343, 0.592], ["Ti", 0.9581, 0.1971, 0.7882], ["O", 0.7951, 0.1404, 0.3497], ["Ti", 0.2629, 0.547, 0.3544], ["O", 0.9931, 0.2326, 0.4482], ["Sr", 0.3322, 0.4101, 0.8556], ["O", 0.8801, 0.4394, 0.622], ["O", 0.0478, 0.448, 0.3609], ["O", 0.2694, 0.6087, 0.428], ["O", 0.7074, 0.6421, 0.7537], ["Sr", 0.0068, 0.8749, 0.2971], ["O", 0.2001, 0.4626, 0.2761], ["O", 0.7771, 0.3173, 0.4293], ["Ti", 0.1184, 0.0541, 0.8132], ["O", 0.1026, 0.8154, 0.3905], ["Ti", 0.392, 0.1696, 0.4826], ["Ti", 0.0316, 0.5927, 0.65], ["Ti", 0.7988, 0.3418, 0.8269], ["Ti", 0.8182, 0.9386, 0.597], ["O", 0.3107, 0.5433, 0.5327], ["O", 0.5077, 0.0126, 0.328], ["O", 0.6981, 0.8628, 0.6661], ["O", 0.9255, 0.02, 0.7733], ["Sr", 0.8964, 0.2287, 0.6471], ["O", 0.0411, 0.2982, 0.7273], ["O", 0.5898, 0.3481, 0.6074], ["Sr", 0.7562, 0.3746, 0.5324], ["Ti", 0.6433, 0.4995, 0.8015], ["Sr", 0.6858, 0.9723, 0.2753], ["Ti", 0.1312, 0.5042, 0.7522], ["Ti", 0.3411, 0.912, 0.2828], ["Sr", 0.8004, 0.9752, 0.4192], ["O", 0.6034, 0.019, 0.4306], ["O", 0.1019, 0.7347, 0.8699], ["Ti", 0.7247, 0.4519, 0.2808], ["O", 0.752, 0.8165, 0.3233], ["Sr", 0.0462, 0.2292, 0.3268], ["O", 0.1976, 0.0301, 0.4852], ["O", 0.4552, 0.3803, 0.773], ["O", 0.0978, 0.2122, 0.8336], ["O", 0.9923, 0.4091, 0.8118], ["O", 0.9591, 0.5517, 0.7243], ["O", 0.9762, 0.048, 0.6334], ["O", 0.0082, 0.9376, 0.8762], ["O", 0.2616, 0.7433, 0.3181], ["Sr", 0.122, 0.2033, 0.5279], ["Ti", 0.5621, 0.9138, 0.6465], ["Sr", 0.5349, 0.5208, 0.5736], ["Sr", 0.4478, 0.5361, 0.4465], ["O", 0.7743, 0.749, 0.5864], ["Ti", 0.963, 0.3685, 0.4269], ["O", 0.4465, 0.1568, 0.4164], ["O", 0.1472, 0.6248, 0.5802], ["O", 0.6178, 0.5483, 0.3835], ["O", 0.2992, 0.1469, 0.8382], ["Sr", 0.3555, 0.8072, 0.8514], ["O", 0.4707, 0.9235, 0.2258], ["O", 0.2855, 0.8028, 0.4986], ["O", 0.7737, 0.1611, 0.8069], ["Sr", 0.2217, 0.2495, 0.6747], ["O", 0.3023, 0.5935, 0.8968], ["O", 0.2809, 0.3973, 0.3695], ["Ti", 0.0766, 0.9368, 0.4256], ["Sr", 0.2722, 0.8967, 0.7094], ["Ti", 0.2026, 0.615, 0.5029], ["O", 0.0256, 0.834, 0.7834], ["O", 0.6367, 0.3118, 0.7884], ["O", 0.4397, 0.1889, 0.6945], ["Sr", 0.8475, 0.5822, 0.4078], ["Sr", 0.1835, 0.8793, 0.5673], ["Ti", 0.6083, 0.6368, 0.3256], ["O", 0.7281, 0.5693, 0.5028], ["O", 0.4461, 0.0341, 0.7861], ["O", 0.0117, 0.5056, 0.4809], ["O", 0.3898, 0.3277, 0.4978], ["Ti", 0.5957, 0.0135, 0.7625], ["Sr", 0.3484, 0.8646, 0.4036], ["O", 0.4983, 0.1429, 0.533], ["O", 0.6835, 0.1205, 0.7017], ["Ti", 0.2601, 0.5353, 0.6096], ["O", 0.4579, 0.6638, 0.3394], ["O", 0.3823, 0.4946, 0.6464], ["O", 0.6242, 0.7594, 0.4889], ["O", 0.8081, 0.418, 0.228], ["O", 0.7369, 0.3046, 0.8962], ["O", 0.4723, 0.8648, 0.7141], ["Sr", 0.5361, 0.9273, 0.5221], ["O", 0.2773, 0.1379, 0.5972], ["O", 0.1675, 0.8057, 0.2303], ["O", 0.284, 0.5129, 0.7754], ["O", 0.8721, 0.6094, 0.3096], ["O", 0.0584, 0.7705, 0.6497], ["O", 0.8335, 0.5362, 0.8255], ["Ti", 0.4106, 0.1901, 0.7706], ["Sr", 0.9023, 0.8424, 0.7003], ["O", 0.5885, 0.8719, 0.8057], ["O", 0.5793, 0.4997, 0.2729], ["Ti", 0.7785, 0.7559, 0.5093], ["O", 0.276, 0.0296, 0.2969], ["Ti", 0.0164, 0.6731, 0.7996], ["Sr", 0.0489, 0.5665, 0.2637], ["O", 0.1268, 0.3523, 0.6035], ["O", 0.8845, 0.9707, 0.5261], ["Sr", 0.762, 0.8195, 0.8376], ["O", 0.5968, 0.5641, 0.8576], ["O", 0.1891, 0.6953, 0.7779], ["O", 0.9436, 0.0528, 0.2536], ["O", 0.6534, 0.3095, 0.3312], ["O", 0.2097, 0.0839, 0.7459], ["O", 0.1835, 0.5716, 0.6783], ["O", 0.8967, 0.8132, 0.4479], ["O", 0.4542, 0.7582, 0.6089], ["Ti", 0.4463, 0.1639, 0.6132], ["Sr", 0.4119, 0.2651, 0.3377], ["Ti", 0.6482, 0.1535, 0.3772], ["O", 0.4235, 0.985, 0.6224], ["Sr", 0.7021, 0.3747, 0.6924], ["O", 0.0482, 0.0382, 0.3764], ["Sr", 0.4957, 0.655, 0.7223], ["H", 0.4181, 0.8578, 0.1976], ["H", 0.2831, 0.4833, 0.2557], ["H", 0.9797, 0.0849, 0.2179], ["H", 0.1714, 0.8633, 0.2005], ["H", 0.0667, 0.7932, 0.8849], ["H", 0.0323, 0.9975, 0.9075], ["H", 0.7148, 0.3723, 0.9115], ["H", 0.2025, 0.5563, 0.9025]]}, "definitions": "The barrier for holes is the channel's valence edge less the insulator's, and that for electrons is the insulator's conduction edge less the channel's. By our own rule, the glass's valence edge passes over one filled level for every 20 anions, which in oxides usually puts it 0.2 to 0.7 eV under the highest, and with nitrogen can put it further. Its conduction edge passes over up to as many empty levels that are spread over fewer than ten atoms.", "run_times": ["r²SCAN and HSE06 on the channel in our DFT code, 2 runs (3 to 12 atoms): 22 to 28 s each on 16 vCPUs (AMD EPYC, Intel Xeon).", "melt, quench and vibrations of the glass with PET-MAD, 6 runs (105 atoms): 3,037 to 3,179 s each on 4 vCPUs (AMD EPYC).", "r²SCAN relaxation of the glass in our DFT code, 6 runs (105 atoms): 158 to 1,038 s each on 16 vCPUs (AMD EPYC, Intel Xeon).", "levels of the glass in our DFT code, once with HSE06 and twice with dielectric-dependent PBE0, 6 runs (105 atoms): 430 to 1,844 s each on 16 vCPUs (AMD EPYC, Intel Xeon).", "melt and quench of the film with PET-MAD, 16 runs (127 atoms): 1,414 to 2,764 s each on 4 vCPUs (AMD EPYC, Intel Xeon).", "relaxation of the sheet on the film with PET-MAD and D3, 16 runs (163 atoms): 468 to 763 s each on 4 vCPUs (AMD EPYC).", "r²SCAN+rVV10 relaxation of the stack in our DFT code, 16 runs (163 atoms): 71 to 188 s each on 16 vCPUs (AMD EPYC, Intel Xeon)."]}